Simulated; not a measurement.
{"formula": "CoAs3", "space_group": "Im-3", "property": "the elastic constants, and the bulk, shear and Young's moduli", "method": {"name": "small strains, starting from the crystal as relaxed in PBEsol", "program": "our DFT code", "run_in": "PBEsol", "as_run": ["Our DFT code strained the relaxed crystal, in PBEsol."], "in_general": "The cell is strained slightly along each independent direction, its atoms are relaxed, and the elastic constants are read from the stresses, in the ground state's own method and magnetic order. The moduli are Hill's means for a dense polycrystal at 0 K. They say how a perfect crystal gives at first, and nothing of when it yields or breaks. Our DFT code, VASP or ABINIT gives the forces and stresses, and our own scripts fit the constants to them. Outside our DFT code they also relax the atoms, and they correct VASP's stress for its cutoff."}, "notes": ["Our DFT code strained the relaxed crystal, in PBEsol."], "values": {"bulk_modulus_in_GPa": 130, "shear_modulus_in_GPa": 92, "Young's_modulus_in_GPa": 223}, "structure": {"cell": {"a": 8.15}, "sites": [["Co", "8c", 0.25, 0.25, 0.25], ["As", "24g", 0, 0.1523, 0.3409]], "relaxed_in": "PBEsol", "starting_structure": "a measured one from the Crystallography Open Database"}, "notes_on_the_results": {"notes": ["Elastic constants in GPa (atoms relaxed under strains of about 2%): C₁₁ = 272, C₁₂ = 58.9, C₄₄ = 82.9.", "A polycrystal, by Hill's mean: bulk modulus 130 GPa, shear modulus 91.7 GPa, Young's modulus 223 GPa, Poisson's ratio 0.21."]}, "run_times": {"this_calculation": ["Our DFT code, PBEsol relaxation in a fixed cell for the elastic constants, 2 runs (16 atoms, 10×10×10 k-mesh): 2.5 min (5 steps) and 3.2 min (4 steps) on 16 vCPUs (AMD EPYC)."]}}